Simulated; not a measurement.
{"formula": "BiNbO4", "space_group": "Pnna", "property": "vacancy", "of": {"defect": "O vacancy", "site": ["O", "8e", 0.0826, 0.0985, 0.914], "charge": 0}, "method": {"name": "r²SCAN supercell, relaxed in a fixed cell", "program": "dft", "known_error": "In 25 pure metals the vacancy's energy was 0.3 eV from the measured one on average and up to 1.1 eV off, and O's in twelve oxides 0.8 eV and up to 1.9; no alloy or metallic compound was checked, and of magnetic compounds only two oxides, whose O vacancies were 0.3 and 0.9 eV too high."}, "notes": ["It is in a supercell of 96 atoms that repeats every 11.4 Å.", "In the compound the chemical potential of O is at most its element's, and wherever it is lower, the vacancy costs less by as much.", "Only the neutral defect was calculated, though in a crystal with a gap a charged one may cost less.", "An element's sites are numbered in the order in which the structure lists them.", "The values leave out spin–orbit coupling.", "The remaining notes are on the crystal's structure and ground state.", "With spin–orbit coupling a gap in r²SCAN is usually too narrow, so it needn't be nearer the real one than the gap without."], "structure": {"cell": {"a": 5.709, "b": 11.725, "c": 5.017}, "sites": [["Bi", "4c", 0.25, 0, 0.2183], ["Nb", "4d", 0.6514, 0.25, 0.25], ["O", "8e", 0.0826, 0.0985, 0.914], ["O", "8e", 0.1426, 0.6943, 0.0041]], "relaxed_in": "r²SCAN", "starting_structure": "a measured one from the Crystallography Open Database"}, "values": {"formation_energy_with_its_atom_put_in_its_element_eV": 4.29, "the_same_with_no_atom_moved_eV": 4.91, "element_as": "O₂ molecules", "change_of_net_moment_muB": 0.0}, "ground_state": {"method": "r²SCAN", "program": "dft", "energy_above_hull_meV_per_atom": 0, "magnetic_order": "none"}, "notes_on_the_results": {"notes": ["Of the sites that DFT relaxed, the cheapest is O1.", "Relaxing moves the nearest atoms: 1 Nb by 0.13 Å outwards; 2 Bi by 0.02 to 0.43 Å inwards.", "The crystal's gap in r²SCAN is 3.47 eV, and the vacancy leaves 2.0 electrons in it, about 1.6 eV above the valence band.", "A learned potential (PET-OMat) gave DFT its first guesses, and found no other low minimum by pushing the atoms around this vacancy. From the undistorted crystal, DFT reached the same energy. Also relaxed: O2 from the undistorted crystal, 1.20 eV higher (its largest move is Bi's 1.03 Å, its shortest new contact is Bi–O at 2.68 Å and its highest filled level lies about 2.0 eV above the valence band); O2 from its first guess, 1.57 eV higher (its largest move is Nb's 0.55 Å and its highest filled level lies about 3.4 eV above the valence band).", "The remaining notes are on the crystal's structure and ground state.", "Without spin–orbit coupling, a wide gap in r²SCAN of an oxide of Bi is typically within about 10% of the measured edge of absorption."]}, "run_times": {"this_property": ["The learned potential PET-OMat, relaxations of a supercell with a vacancy (95 atoms, 2 defect positions): 3.8 min on 16 vCPUs (AMD EPYC).", "r²SCAN relaxation in a fixed cell, 6 runs (6 k-points): from 3.8 min (96 atoms, 4 steps) to 19 min (95 atoms, spin-polarised, 9 steps) on 16 vCPUs (AMD EPYC), summing to 74 min.", "r²SCAN single point, 13 runs: from 41 s (95 atoms, 6 k-points) to 6.1 min (95 atoms, 6 k-points, spin-polarised) on 16 vCPUs (AMD EPYC), summing to 44 min.", "r²SCAN single point, 2 runs (24 atoms): 6 s (24 k-points) and 11 s (108 k-points) on 4 vCPUs (AMD EPYC).", "Together these used 33 vCPU-hours.", "Its runs, timed or not, include those on the perfect crystal, but not any shared ones behind its element's energy."]}}